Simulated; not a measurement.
{"formula": "YB2C", "space_group": "P4_2/mbc", "property": "plasma frequency and Fermi velocity", "method": {"name": "r²SCAN", "program": "The DFT code and BoltzTraP2 26.3.1", "known_error": "In our tests on 28 metals, its plasma frequencies missed the measured ones by 13% in the median and were mostly too high, most of all in the magnets Fe and FeSn, at 1.7 and 2.6 times the measured."}, "notes": ["BoltzTraP2 interpolated the bands from 990 irreducible k-points. The sums over the Fermi surface are at 300 K, without spin–orbit coupling. The plasma frequency is Drude's, unscreened. All electrons are taken to have one mean free path λ, which isn't calculated. Correlations that make electrons heavier are left out."], "values": {"plasma_frequency_eV": 2.09, "rms_fermi_velocity_1e5_m_per_s": 3.82, "resistivity_times_mean_free_path_1e-16_ohm_m2": 46.3, "lowest_plasma_frequency_eV": 1.72, "highest_plasma_frequency_eV": 2.67, "resistivity_times_mean_free_path_along_best_axis_1e-16_ohm_m2": 29.6, "resistivity_times_mean_free_path_along_worst_axis_1e-16_ohm_m2": 64.6}, "structure": {"cell": {"a": 6.789, "c": 7.483}, "sites": [["Y", "8g", 0.1908, 0.6908, 0.25], ["B", "8h", 0.0344, 0.1514, 0], ["B", "8h", 0.0948, 0.4025, 0], ["C", "8h", 0.1772, 0.9593, 0]], "relaxed_in": "r²SCAN", "starting_structure": "a calculated one from the Materials Project"}, "ground_state": {"method": "r²SCAN", "program": "dft", "energy_above_hull_meV_per_atom": 0, "magnetic_order": "none"}, "notes_on_the_results": {"notes": ["The plasma frequency is 1.72 eV in the ab plane and 2.67 along c, with a root mean square of 2.09. On their own k-mesh, these sums have 0.12 states per eV and atom at the Fermi level.", "The resistivity times λ is 64.6 × 10⁻¹⁶ Ω m² in the ab plane and 29.6 along c, with a harmonic mean of 46.3."]}, "run_times": {"this_property": ["r²SCAN single point with band energies, 9 runs (32 atoms, 128 k-points): from 10 s (bands at 30 k-points) to 75 s (bands at 990 k-points) on 16 vCPUs, summing to 4.5 min.", "BoltzTraP2, band interpolation and Boltzmann transport, 5 runs (32 atoms, 6 bands): from 2 s (30 irreducible k-points) to 8 s (990 irreducible k-points) on 4 vCPUs (Intel Xeon), summing to 20 s.", "Together these used 73 vCPU-minutes."]}}